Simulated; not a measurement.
{"title": "A matched pair for the selective deposition of Ru: Ru(dmbd)(CO)₃, with no inhibitor, on Ru(10-10) and on SiOCH", "precursor": "Ru(dmbd)(CO)₃ [tricarbonyl(2,3-dimethylbutadiene)ruthenium]", "co-reactant": "H₂ [hydrogen]", "series": ["Selective deposition: Ru(dmbd)(CO)₃ [tricarbonyl(2,3-dimethylbutadiene)ruthenium], with no inhibitor, on two surfaces. The first is each member in turn, and the second is methylated amorphous SiO₂ (a model of SiOCH), with 2.8 Si–CH₃ and 1.4 OH per nm²"], "method": "Plane-wave PAW DFT, on periodic slabs. Learned potentials quenched any glass and proposed the poses and paths, and r²SCAN+rVV10 refined the lowest, so it gives the structures, bond lengths and charges. The other functionals' energies are single points on those structures, with hybrids only where the slab has a gap. A lower pose or path may exist, and only a few sorts of first reaction were searched.", "known_errors": "Such calculations failed our test of whether they predict a measured selectivity. A kinetic rule, which we fixed beforehand, turned their energies into a call of growth on one surface, on the other, or with no selectivity. It was right for 22 of 50 published cases (44%), where always saying “no selectivity” is right for 25. Of the 25 selective cases it got 6 and had 3 backwards, and it called 9 of the other 25 selective. Where all the functionals agreed it was right for 19 of 38. On 24 further cases it got 11, as does that same guess. This tests the slabs, the energies and that rule together, and says nothing of any one energy's accuracy. The simpler comparisons of rates that are given here weren't tested themselves, and neither they nor the methods' agreement should be read as a forecast of whether or where a film grows. Each surface is one small, ideal patch, which is taken to stay as it is. A rate is that of the most reactive site that was found, however scarce, so a face with few such sites can seem as reactive as one with many. Steps, grain boundaries, dirt, later reactions, the precursor's decomposition in the gas and the growth of nuclei are left out, so a ratio of first steps' rates isn't a film's selectivity. This method's transition states missed our check against measurements: r²SCAN+rVV10 put 18 of 19, mostly of small molecules on silicon and metals, lower against the gas than experiments do, and was off by 0.38 eV on average (76% of their mean size, or 3.7 decades in a rate at 250 °C), and rev-vdW-DF2 by 0.30 eV (59%). A second check judged r²SCAN+rVV10's mean errors by pass marks that we fixed beforehand. Its measurements are mostly of small molecules, and its desorptions mostly of weakly bound ones, near 200 K. The 55 free-energy barriers to desorption from metals were 22% off, mostly too high, which passes, but is no better than guessing one value for all (rev-vdW-DF2 was 30% off, mostly too low, and misses). Without Au and Ag r²SCAN+rVV10's error is 32%, which would miss. The 31 on bare oxides and graphite were 18% off, which passes (rev-vdW-DF2 was 29% off, and misses). The 20 prefactors of desorption were 1.5 decades off, mostly too high, which only just passes, but is no better than guessing one value for all. The 16 free-energy barriers to a first reaction on metals were 26% off, mostly too low, which misses (rev-vdW-DF2 was 26% off, mostly too low, and misses). The 14 free-energy barriers to a layer's decomposition on metals were 51% off, mostly too high, which misses, and is no better than guessing one value for all (rev-vdW-DF2 was 50% off, and misses). The worst was four times too high, in a perfect layer that left its fragments no free site, and 3 more layers gave no value. The 10 chances that a precursor reacts at a collision were 4.2 decades off, too high in 8, which misses, and is no better than guessing one value for all (rev-vdW-DF2 was 4.0 decades off, too high in 8, and misses). About half of those references are our estimates from the dose that saturates a face, whereas the calculation is for its best site. The 12 chances that H₂ or CH₄ reacts at a collision with a metal were 1.6 decades off, too high in 12, which passes (rev-vdW-DF2 was 1.0 decades off, too high in 10, and passes). The 43 full layers' densities were 27% off, which misses. On metals the outcome was right for 42 of 43 molecules that react on heating, and 18 of 27 that leave whole, which misses. Another 5 of its slowest cases hadn't ended. No rate was checked for a precursor of Mo, Ru or Hf, on a native oxide, or for any precursor on a layer. The SiOCH slab may not be in its lowest form. ", "definitions": "Energies are electronic ones, in eV, with no zero-point term. A binding energy, a top and a reaction energy count from the surface and the molecule apart, and are negative where they lie lower. A reaction's top is its highest saddle, or what stands in for one, and its products may lie higher still. Its barrier is that top above the whole molecule's bound state, as it's given. No barrier was searched between that state and the gas or a path's start, so the desorption barrier is taken as the binding's size. A reaction's values are those of the site where its path was followed, and its product may lie lower at another. A table of the fastest reaction's rates takes each method's own fastest at each temperature. A star marks what is bound to the surface, and ·H a molecule or ligand that has taken up a hydrogen.", "rates": {"about": "Rates are by transition-state theory, from each named method's energies on r²SCAN+rVV10's structures, with a value for each temperature. The spread is the range of the methods' logarithms. rev-vdW-DF2 and optB88-vdW are close kin, so their agreement shows little. Gases are ideal, with their translation, rigid rotation, symmetry number and spin. Calculated vibrations are r²SCAN+rVV10's harmonic ones, of the whole molecule and of the surface's light atoms that it engages. A small imaginary one counts as real, and any under 50 cm⁻¹ is raised to that. Estimated vibrations come from a rule of ours, which turns a gas's rigid motions into soft vibrations and is fitted to calculated ones, so their prefactors are only typical ones. On 919 calculated states, most of them outside that fit, it misses the free energy's thermal part by 12% on average (about 13-fold in a rate at 280 °C), and by far more with bulky ligands, so it's shifted to match a like calculated state where there is one. Where H₂ meets a precursor's fragment, the estimate for a top or an added product is instead the median of the like calculated ones, which misses those by 7% on average. Every site is taken to cover 0.2 nm², to match the calculated one, to ignore its neighbours and to trap each molecule that strikes it while it's empty. Desorption follows from that by detailed balance. “At once” marks a constant over kT/h, about 10¹³ s⁻¹, where this theory fails and no spread is given. A reaction's rate is how fast an unreacted site is converted for good, if that were its only reaction. A product can fall back until its by-product leaves, or until a further step uses it up, which is assumed to take a second. Only the time that a site spends unreacted is counted, so a rate can exceed that step's. A reaction with no barrier, whose product lies below the bound molecule, is taken straight from the gas, with no wait as that molecule, so its rate is an upper limit. An H atom that splits off an arriving molecule on a metal is assumed not to return. The rate includes the wait for a molecule, so it can't exceed the collisions, and methods that all reach that limit may still differ on the barrier. Tunnelling, other conformers and a weakly bound molecule's free gliding are left out, so the spread isn't the whole error. These are single steps on an ideal face, and not rates of growth.", "celsius": [150, 250, 350], "pressures_Pa": {"precursor": 10, "co-reactant": 100}}, "surfaces": {"Ru(10-10)": {"is": "bare Ru(10-10)", "note": "In r²SCAN+rVV10 this slab is slightly lower with weak magnetic moments, which are probably an artefact of the functional.", "work_function_eV": {"r²SCAN+rVV10": 4.86}}, "SiOCH": {"is": "methylated amorphous SiO₂ (a model of SiOCH), with 2.8 Si–CH₃ and 1.4 OH per nm²", "note": "This is one patch of 1.5 nm² of one glass, whose sites differ from each other and from other patches'. It has strained small rings, and hollows about 5 Å deep. Its methyls are all on top, where a real low-k film also has them inside, and often pores.", "slab's_band_edges_from_the_vacuum_eV": {"r²SCAN+rVV10": {"highest_filled": -7.73, "lowest_empty": -1.43}, "HSE06-D3(BJ)": {"highest_filled": -8.57, "lowest_empty": -1.24}}}}, "precursor_on_the_clean_surfaces": {"Ru(10-10)": {"cell": "0.92 nm², 64 atoms before the gas, 3×3 k-points and 540 eV", "doubts": ["Some of these results are doubtful; see the notes after them."], "whole_molecule": {"held_by": "7 bonds between its C and the face's Ru, 4 bonds between its Ru and the face's Ru and 2 bonds between its O and the face's Ru", "shortest_distances_Å": {"its C to the face's Ru": 2.07, "its Ru to the face's Ru": 2.67, "its O to the face's Ru": 2.24}, "its_most_stretched_bond": "Ru–C, by 97%", "bader_charge_of_the_bound_molecule_e": -1.13, "binding_energy_eV": {"r²SCAN+rVV10": -5.07, "rev-vdW-DF2": -4.56, "optB88-vdW": -4.41, "spread": "0.66 eV (13%)"}, "vibrations": "calculated", "desorption": {"log10_prefactor_per_second_at_250_C": 19.8, "log10_rate_constant_per_second": {"r²SCAN+rVV10": [-40.9, -29.2, -21.4], "rev-vdW-DF2": [-34.9, -24.4, -17.3], "optB88-vdW": [-33.1, -22.9, -16.1], "spread": [7.8, 6.3, 5.3]}}}, "fastest_reaction_by_r²SCAN+rVV10_at_250_C": {"equation": "Ru(dmbd)(CO)₃ → Ru(dmbd)(CO)₂* + CO*", "doubts": ["Some of these results are doubtful; see the notes after them."], "sort": "scission of its Ru–CO bond", "lengths_at_its_top_Å": {"Ru–C, parting": 2.22}, "bader_charge_of_the_gas's_atoms_at_its_end_e": -1.53, "barrier_eV": {"r²SCAN+rVV10": 0.68, "rev-vdW-DF2": 0.7, "optB88-vdW": 0.77, "spread": "0.09 eV (13%)"}, "reaction_energy_eV": {"r²SCAN+rVV10": -5.93, "rev-vdW-DF2": -5.41, "optB88-vdW": -5.17, "spread": "0.76 eV (13%)"}, "vibrations": "calculated", "log10_prefactor_per_second_at_250_C": 12.2, "notes_on_the_results": {"doubts": ["On its path the molecule comes near its periodic image, so the values include that contact."]}}, "log10_rate_of_the_fastest_reaction_per_site_per_second": {"r²SCAN+rVV10": [3.6, 4.1, 4.1], "rev-vdW-DF2": [3.4, 4.1, 4.1], "optB88-vdW": [2.6, 4.0, 4.1], "spread": [1.0, 0.1, 0.0]}, "other_reactions": [{"equation": "Ru(dmbd)(CO)₃ → C₉H₉O₃Ru* + H*, by C–H scission", "doubts": ["Some of these results are doubtful; see the notes after them."], "r²SCAN+rVV10": {"reaction_energy_eV": -4.82}, "notes_on_the_results": {"doubts": ["Another proposed path, which might be lower, came to nothing in DFT.", "On its path the molecule comes near its periodic image, so the values include that contact."]}}, {"equation": "Ru(dmbd)(CO)₃ → Ru(CO)₃* + dmbd*", "doubts": ["Some of these results are doubtful; see the notes after them."], "r²SCAN+rVV10": {"reaction_energy_eV": -5.44}, "notes_on_the_results": {"doubts": ["No path was found.", "On its path the molecule comes near its periodic image, so the values include that contact."]}}], "notes_on_the_results": {"doubts": ["The bound molecule comes within 2.9 Å of its periodic image, so its energy includes that contact.", "The bound molecule has a bond far longer than in the gas (Ru–C, by 97%), so it's only loosely called whole. Its binding, and the barriers that count from it, are those of a molecule that has already opened or partly come apart."]}}, "SiOCH": {"cell": "1.45 nm², 109 atoms before the gas, 1×1 k-points and 540 eV", "whole_molecule": {"held_by": "1 hydrogen bond between its O and the face's H", "shortest_distances_Å": {"its O to the face's H": 2.14}, "bader_charge_of_the_bound_molecule_e": 0.0, "binding_energy_eV": {"r²SCAN+rVV10": -0.69, "rev-vdW-DF2": -0.59, "optB88-vdW": -0.89, "HSE06-D3(BJ)": -0.77, "ωB97M-V": -0.72, "spread": "0.30 eV (43%)"}, "vibrations": "calculated", "desorption": {"log10_rate_constant_per_second": {"r²SCAN+rVV10": [11.8, "at once", "at once"], "rev-vdW-DF2": [12.9, "at once", "at once"], "optB88-vdW": [9.3, 11.1, 12.3], "HSE06-D3(BJ)": [10.8, 12.3, "at once"], "ωB97M-V": [11.3, 12.7, "at once"], "spread": [3.6, null, null]}}}, "fastest_reaction_by_r²SCAN+rVV10_at_250_C": {"equation": "O–H* + Ru(dmbd)(CO)₃ → O–Ru(CO)₃(dmbd·H)*", "doubts": ["Some of these results are doubtful; see the notes after them."], "sort": "addition of the face's O–H to its dmbd ligand and its Ru", "lengths_at_its_top_Å": {"O–H, parting": 1.56, "H–C, forming": 1.22, "Ru–O, forming": 2.97}, "bader_charge_of_the_gas's_atoms_at_its_end_e": 0.7, "barrier_eV": {"r²SCAN+rVV10": 1.22, "rev-vdW-DF2": 1.19, "optB88-vdW": 1.19, "HSE06-D3(BJ)": 1.28, "ωB97M-V": 1.23, "spread": "0.09 eV (7%)"}, "reaction_energy_eV": {"r²SCAN+rVV10": -0.7, "rev-vdW-DF2": -0.55, "optB88-vdW": -0.91, "HSE06-D3(BJ)": -0.66, "ωB97M-V": -0.73, "spread": "0.36 eV (51%)"}, "vibrations": "calculated", "log10_prefactor_per_second_at_250_C": 12.1, "notes_on_the_results": {"doubts": ["By r²SCAN+rVV10 at 250 °C its product mostly falls back, so its rate rests on the assumed further step, and would be higher if that is quicker.", "A path with a saddle 0.34 eV lower was passed over, for its poorer product or its other stages."]}}, "log10_rate_of_the_fastest_reaction_per_site_per_second": {"r²SCAN+rVV10": [-9.1, -9.5, -9.6], "rev-vdW-DF2": [-10.1, -10.9, -9.9], "optB88-vdW": [-6.3, -7.4, -7.6], "HSE06-D3(BJ)": [-9.0, -9.9, -9.7], "ωB97M-V": [-8.7, -9.1, -9.5], "spread": [3.8, 3.5, 2.3]}, "other_reactions": [{"equation": "Ru(dmbd)(CO)₃ → Ru(dmbd)(CO)₂* + CO", "r²SCAN+rVV10": {"reaction_energy_with_the_by_product_in_the_gas_eV": 1.06}}]}}, "co_reactant_on_the_clean_surface": {"Ru(10-10)": {"cell": "0.92 nm², 64 atoms before the gas, 3×3 k-points and 510 eV", "doubts": ["Some of these results are doubtful; see the notes after them."], "whole_molecule": {"held_by": "2 bonds between its H and the face's Ru", "shortest_distances_Å": {"its H to the face's Ru": 1.72}, "its_most_stretched_bond": "H–H, by 25%", "bader_charge_of_the_bound_molecule_e": -0.08, "binding_energy_eV": {"r²SCAN+rVV10": -0.73, "rev-vdW-DF2": -0.59, "optB88-vdW": -0.52, "spread": "0.21 eV (29%)"}, "vibrations": "calculated", "desorption": {"log10_prefactor_per_second_at_250_C": 14.5, "log10_rate_constant_per_second": {"r²SCAN+rVV10": [6.3, 7.9, 9.0], "rev-vdW-DF2": [8.0, 9.3, 10.1], "optB88-vdW": [8.9, 10.0, 10.7], "spread": [2.6, 2.1, 1.7]}}}, "fastest_reaction_by_r²SCAN+rVV10_at_250_C": {"equation": "H₂ → H* + H*", "doubts": ["Some of these results are doubtful; see the notes after them."], "sort": "scission of its H–H bond", "bader_charge_of_the_gas's_atoms_at_its_end_e": -0.52, "reaction_energy_eV": {"r²SCAN+rVV10": -1.25, "rev-vdW-DF2": -1.09, "optB88-vdW": -1.02, "spread": "0.23 eV (18%)"}, "vibrations": "calculated", "notes_on_the_results": {"doubts": ["No barrier was found on the path to its product. By r²SCAN+rVV10 at 250 °C its H could return within a second, so its rate holds only if that H is carried off."]}}, "log10_rate_of_the_fastest_reaction_per_site_per_second": {"r²SCAN+rVV10": [6.3, 6.2, 6.2], "rev-vdW-DF2": [6.3, 6.2, 6.2], "optB88-vdW": [6.3, 6.2, 6.2], "spread": [0.0, 0.0, 0.0]}, "notes_on_the_results": {"doubts": ["The bound molecule has a bond far longer than in the gas (H–H, by 25%), so it's only loosely called whole."]}}}, "co_reactant_on_what_the_precursor_leaves_at_250_C": {"SiOCH": {"the_fragment": "It's the product of O–H* + Ru(dmbd)(CO)₃ → O–Ru(CO)₃(dmbd·H)*. The fragment is taken as given. By r²SCAN+rVV10 at 250 °C and 10 Pa it forms at 10^-7.8 s⁻¹ for each site, and falls back at 10^1.6 s⁻¹. ·H₂ marks a ligand that has taken up two hydrogens. An atom that is called the face's may be the fragment's.", "cell": "1.45 nm², 132 atoms before the gas, 1×1 k-points and 540 eV", "whole_molecule": {"held_by": "no bond or hydrogen bond, going by distances", "shortest_distances_Å": {"its H to the face's O": 2.68}, "bader_charge_of_the_bound_molecule_e": 0.0, "binding_energy_eV": {"r²SCAN+rVV10": -0.07, "rev-vdW-DF2": -0.08, "optB88-vdW": -0.1, "HSE06-D3(BJ)": -0.08, "ωB97M-V": -0.08, "spread": "0.03 eV"}, "vibrations": "calculated", "desorption": {"log10_prefactor_per_second_at_250_C": 12.6, "log10_rate_constant_per_second": {"r²SCAN+rVV10": [12.8, 12.8, 12.7], "rev-vdW-DF2": [12.7, 12.7, 12.7], "optB88-vdW": [12.4, 12.5, 12.5], "HSE06-D3(BJ)": [12.7, 12.7, 12.6], "ωB97M-V": [12.7, 12.7, 12.7], "spread": [0.4, 0.3, 0.2]}}}, "fastest_reaction_by_r²SCAN+rVV10_at_250_C": {"equation": "Ru(CO)₃(dmbd·H)* + H₂ → RuH(CO)₃* + dmbd·H₂", "doubts": ["Some of these results are doubtful; see the notes after them."], "sort": "transfer of its hydrogen to the fragment's dmbd·H", "lengths_at_its_top_Å": {"H–H, parting": 1.06, "H–C, forming": 1.55, "Ru–H, forming": 1.7}, "barrier_eV": {"r²SCAN+rVV10": 1.05, "rev-vdW-DF2": 1.06, "optB88-vdW": 1.09, "HSE06-D3(BJ)": 0.91, "ωB97M-V": 1.07, "spread": "0.18 eV (17%)"}, "top_eV": {"r²SCAN+rVV10": 0.98, "rev-vdW-DF2": 0.98, "optB88-vdW": 0.98, "HSE06-D3(BJ)": 0.82, "ωB97M-V": 0.99, "spread": "0.17 eV (17%)"}, "reaction_energy_with_the_by_product_in_the_gas_eV": {"r²SCAN+rVV10": 0.89, "rev-vdW-DF2": 0.85, "optB88-vdW": 1.04, "HSE06-D3(BJ)": 0.66, "ωB97M-V": 0.86, "spread": "0.38 eV (43%)"}, "the_same_with_the_product_settled_to_a_lower_form_which_the_rates_do_not_use_eV": {"r²SCAN+rVV10": 0.75, "rev-vdW-DF2": 0.75, "optB88-vdW": 0.87, "HSE06-D3(BJ)": 0.5, "ωB97M-V": 0.71, "spread": "0.37 eV (49%)"}, "desorption_barrier_of_the_by_product_eV": {"r²SCAN+rVV10": 0.79, "rev-vdW-DF2": 0.71, "optB88-vdW": 0.96, "HSE06-D3(BJ)": 0.74, "ωB97M-V": 0.87, "spread": "0.25 eV (32%)"}, "vibrations": "calculated", "log10_prefactor_per_second_at_250_C": 11.5, "notes_on_the_results": {"doubts": ["A stretch of its way has no located saddle, and a higher one may lie there."]}}, "log10_rate_of_the_fastest_reaction_per_site_per_second": {"r²SCAN+rVV10": [-7.3, -4.9, -3.1], "rev-vdW-DF2": [-7.3, -4.8, -2.8], "optB88-vdW": [-6.9, -4.2, -2.4], "HSE06-D3(BJ)": [-5.4, -3.5, -2.1], "ωB97M-V": [-5.7, -3.1, -1.3], "spread": [1.9, 1.8, 1.8]}, "other_reactions": [{"equation": "Ru(CO)₃(dmbd·H)* + H₂ → RuH(CO)₃(dmbd·H)* + H*, with that H on an atom that held the fragment", "r²SCAN+rVV10": {"top_eV": 1.14, "reaction_energy_eV": 0.38}, "notes_on_the_results": {"doubts": ["At 250 °C its product mostly falls back."]}}, {"equation": "Ru(CO)₃(dmbd·H)* + H₂ → Ru(CO)₂(dmbd·H)(H₂)* + CO", "doubts": ["Some of these results are doubtful; see the notes after them."], "r²SCAN+rVV10": {"top_eV": 1.34, "reaction_energy_with_the_by_product_in_the_gas_eV": 1.06}, "notes_on_the_results": {"doubts": ["Its saddle is very loose, or another motion's."]}}]}}, "comparison": {"about": "These are calculated steps on ideal slabs, and no forecast of whether or where a film grows, even where the methods agree. A rule that we built on such steps called 22 of 50 published cases of selective deposition rightly (44%), where always saying “no selectivity” gets 25. What follows comes from the same states as the rates above. The precursor's uptake is how often an empty site gains it for at least a second. Where the bound molecule stays that long, every collision is assumed to count, less any that a calculated saddle before that state turns back. Otherwise it's the collisions times the chance of its likeliest reaction that leaves its central atom there. It has a range where a product can fall back or carry that atom off, or where the whole molecule, if it ignored its neighbours, would fill most sites but leaves within a second, as the further step that uses that state up takes a second or no time. Where r²SCAN+rVV10 has a by-product leave within that second, its calculated exit is the further step, and gives no range.", "log10_of_the_precursor's_uptake_on_Ru(10-10)_over_that_on_SiOCH": {"r²SCAN+rVV10": [13.3, "12.0 to 13.6", "11.1 to 13.7"], "rev-vdW-DF2": [14.3, "12.6 to 15.0", "11.6 to 14.0"], "optB88-vdW": [10.5, "9.7 to 11.5", "9.2 to 11.7"], "spread": [3.8, 3.5, 2.4]}, "at_250_C": "By r²SCAN+rVV10, on Ru(10-10) the precursor binds by 5.1 eV and stays, and is assumed to be taken up at every collision, which is an upper limit, as any barrier on its way in is left out. On Ru(10-10) its bound state already has a bond far longer than in the gas, and so is partly reacted. On SiOCH the precursor is taken up by reacting (O–H* + Ru(dmbd)(CO)₃ → O–Ru(CO)₃(dmbd·H)*), at about 10^-9 s⁻¹, or at about 10^-8 s⁻¹ if that product, which can fall back, is used up at once. On SiOCH that reaction may have an easier way than the one that is given, so the rate may be too low. Its calculated uptake is at least tenfold faster on Ru(10-10) by all 3 methods."}}